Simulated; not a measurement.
{"formula": "Hf6Zn6N", "space_group": "Fd-3m", "property": "orbital make-up of the electronic states", "method": {"name": "r²SCAN, with Löwdin's projections of the states", "program": "our DFT code", "known_error": "In our tests on 61 crystals, our DFT code and VASP agreed within 0.05 eV on a centre and 1 point on a share nine times in ten, but another choice of orbitals often changes a share by 10 to 60% of itself, and typically moves a centre by 0.1 eV, or by 0.3 for an early metal's d and 0.7 for a metal's p."}, "notes": ["Our DFT code projects the states on free atoms' orbitals, made orthogonal by Löwdin's method, and our own script averages over energy, so counts and shares are approximate.", "A shell's centre is the mean energy of the middle 80% of its filled states, over all its element's atoms, and its marks are the means around their 10% and 90% points. Its count includes its share of the bonds, so a formally empty shell has one too.", "What a shell has below the lowest energy that is counted, as in the 2s bands of N, O and F, is left out, so its count can be short.", "In our tests against measurement (in arXiv:1505.05245 and arXiv:2007.11150), r²SCAN put the d states of Zn and Cd 1.6 to 3.2 eV too high.", "Energies are from the Fermi level, and states are counted down to −12 eV, or −17 for Zn 3d. A shell may have gaps between its marks, so its centre is a mean and needn't be a level. Weight in a distant band can pull a mark far out, and the centre too.", "Densities of states are of both spins, and are converged to about 5%, except beside narrow peaks and in dips. Those at the Fermi level are averaged over about 0.1 eV, so beside a steep edge they take in its tail.", "The rest of the states lies in shells that aren't named, such as most elements' outer s, or in no orbital, as between the atoms. Most metals' empty p shells aren't projected on, so their neighbours' counts and shares take in part of that weight.", "These states are calculated without spin–orbit coupling, which would split Hf 5d."], "caution": "The crystal's structure or ground state is in some doubt; see the notes after the results.", "values": {"filled_shells": {"Hf 5d": {"electrons_per_atom": 3.3, "centre_eV": -1.9, "lower_mark_eV": -5.6, "upper_mark_eV": -0.2}, "Zn 3d": {"electrons_per_atom": 9.9, "centre_eV": -7.4, "lower_mark_eV": -8.0, "upper_mark_eV": -6.9}, "N 2p": {"electrons_per_atom": 4.2, "centre_eV": -5.02, "lower_mark_eV": -6.1, "upper_mark_eV": -2.7}}, "states_at_the_fermi_level_per_eV_per_atom": 0.8, "mean_states_per_eV_per_atom_in_ranges_from_the_fermi_level": {"−1.5 to 0 eV": 0.68, "−0.3 to 0 eV": 0.73, "0 to 0.3 eV": 0.86, "0 to 1.5 eV": 0.43}, "shares_at_the_fermi_level_percent": {"Hf 5d": 83, "Zn 3d": 1, "the rest": 15}, "states_at_the_fermi_level_per_eV_per_atom_of_its_element": {"Hf 5d": 1.44, "Zn 3d": 0.026, "N 2p": 0.042}}, "structure": {"origin_choice": 2, "cell": {"a": 11.902}, "sites": [["Hf", "48f", 0.4347, 0.125, 0.125], ["Zn", "16c", 0, 0, 0], ["Zn", "32e", 0.2065, 0.2065, 0.2065], ["N", "8b", 0.375, 0.375, 0.375]], "relaxed_in": "r²SCAN", "starting_structure": "a calculated one from the Materials Project"}, "ground_state": {"method": "r²SCAN", "program": "our DFT code", "energy_above_hull_meV_per_atom": 0, "magnetic_order": "ferromagnetic", "kind_of_order_is_decided_in_this_method": false}, "notes_on_the_results": {"notes": ["Within 1.5 eV of the Fermi level the density of states, per eV and atom and averaged over about 0.1 eV, is highest (0.87) at +0.15 eV. It stays above half of that from −1.73 to +0.42 eV, which reaches beyond those 1.5 eV. Within 1.5 eV of the Fermi level it is lowest (0.17) at +0.65 eV.", "The remaining notes are on the crystal's structure and ground state.", "The magnetic order is undecided, since the lowest states are too close to rank with confidence. DFT often gives a metal weak moments that the real one lacks, so this one's may not be real."]}, "run_times": {"this_property": ["Our DFT code, r²SCAN single point with density of states, 2 runs (26 atoms, 10×10×10 k-mesh for the density of states, spin-polarised): 2.5 min (5×5×5 k-mesh) and 2.6 min (8×8×8 k-mesh) on 16 vCPUs."]}}